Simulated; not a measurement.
{"formula": "CaGa5", "space_group": "Immm", "property": "orbital make-up of the electronic states", "method": {"name": "r²SCAN, with Löwdin's projections of the states", "program": "our DFT code", "known_error": "In our tests on 61 crystals, our DFT code and VASP agreed within 0.05 eV on a centre and 1 point on a share nine times in ten, but another choice of orbitals often changes a share by 10 to 60% of itself, and typically moves a centre by 0.1 eV, or by 0.3 for an early metal's d and 0.7 for a metal's p."}, "notes": ["Our DFT code projects the states on free atoms' orbitals, made orthogonal by Löwdin's method, and our own script averages over energy, so counts and shares are approximate.", "A shell's centre is the mean energy of the middle 80% of its filled states, over all its element's atoms, and its marks are the means around their 10% and 90% points. Its count includes its share of the bonds, so a formally empty shell has one too.", "Energies are from the Fermi level, and states are counted down to −17 eV. A shell may have gaps between its marks, so its centre is a mean and needn't be a level. Weight in a distant band can pull a mark far out, and the centre too.", "Densities of states are of both spins, and are converged to about 5%, except beside narrow peaks and in dips. Those at the Fermi level are averaged over about 0.1 eV, so beside a steep edge they take in its tail.", "The rest of the states lies in shells that aren't named, such as most elements' outer s, or in no orbital, as between the atoms. Most metals' empty p shells aren't projected on, so their neighbours' counts and shares take in part of that weight.", "The empty d shell of Ca is projected on for the shares, and not for the counts.", "The d shell of Ca is wide enough to take in part of the neighbours' states, so its weight at the Fermi level can be too high."], "caution": "The crystal's structure or ground state is in some doubt; see the notes after the results.", "values": {"filled_shells": {"Ga 4s": {"electrons_per_atom": 1.2, "centre_eV": -6.03, "lower_mark_eV": -10.1, "upper_mark_eV": -1.7}, "Ga 4p": {"electrons_per_atom": 2.1, "centre_eV": -3.59, "lower_mark_eV": -8.6, "upper_mark_eV": -0.8}}, "states_at_the_fermi_level_per_eV_per_atom": 0.29, "mean_states_per_eV_per_atom_in_ranges_from_the_fermi_level": {"−1.5 to 0 eV": 0.35, "−0.3 to 0 eV": 0.28, "0 to 0.3 eV": 0.27, "0 to 1.5 eV": 0.39}, "shares_at_the_fermi_level_percent": {"Ga 4p": 66, "Ga 4s": 19, "Ca 3d": 13, "the rest": 3}, "states_at_the_fermi_level_per_eV_per_atom_of_its_element": {"Ca 3d": 0.23, "Ga 4s": 0.065, "Ga 4p": 0.23}}, "structure": {"cell": {"a": 4.17, "b": 6.975, "c": 8.176}, "sites": [["Ca", "2a", 0, 0, 0], ["Ga", "2d", 0.5, 0, 0.5], ["Ga", "8l", 0, 0.1951, 0.338]], "relaxed_in": "r²SCAN", "starting_structure": "a calculated one from the Alexandria database"}, "ground_state": {"method": "r²SCAN", "program": "our DFT code", "energy_above_hull_meV_per_atom": 95, "magnetic_order": "none"}, "notes_on_the_results": {"notes": ["Within 1.5 eV of the Fermi level the density of states, per eV and atom and averaged over about 0.1 eV, is highest (0.53) at +0.85 eV. Within 1.5 eV of the Fermi level it is lowest (0.26) at +0.25 eV.", "The remaining notes are on the crystal's structure and ground state.", "Another structure of this formula, one built by analogy with a form of YbGa₅, in space group I4/mmm, lies 85 meV per atom below the crystal."]}, "run_times": {"this_property": ["Our DFT code, r²SCAN single point with density of states, 2 runs (6 atoms, 10×10×10 k-mesh, 18×18×18 k-mesh for the density of states): 16 to 32 s each on 16 vCPUs.", "Of these, the runs added for the analysis of the shells (methods run: r²SCAN) used 8.5 vCPU-minutes.", "Of these, the runs added for the analysis of the Fermi level (methods run: r²SCAN) used 4.3 vCPU-minutes.", "A calculation may also rest on runs that weren't added for it."]}}